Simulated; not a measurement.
{"formula": "Pt6ZnGa8", "space_group": "R-3", "property": "Bader charges", "method": {"name": "r²SCAN, with Bader's analysis of the density", "program": "our DFT code", "known_error": "In our tests on over 100 crystals, our DFT code's and VASP's mean charges of an element differed by 0.01 e in the median, and by about 0.3 e at most, in perchlorates, where our DFT code's match a calculation with all the electrons."}, "notes": ["A Bader charge is not an oxidation state: in a salt it's usually smaller, and in an alloy it also counts how the atoms share the space.", "Our own script averages the atoms' charges, and gives any maximum of the density on a bond between two like atoms of a non-metal or metalloid to those atoms.", "Electrons between the atoms, as in an electride, count as an atom's unless the density has a maximum there.", "The values leave out spin–orbit coupling."], "values": {"mean_charges_e": {"Pt": -1.13, "Zn": 0.63, "Ga": 0.77}, "mean_basin_volumes_Å3": {"Pt": 21.4, "Zn": 11.6, "Ga": 13.0}}, "structure": {"cell": {"a": 7.347, "c": 15.663}, "sites": [["Pt", "18f", 0.0008, 0.3373, 0.9441], ["Zn", "3a", 0, 0, 0], ["Ga", "6c", 0, 0, 0.3331], ["Ga", "18f", 0.0024, 0.3262, 0.1179]], "relaxed_in": "r²SCAN", "starting_structure": "a calculated one from the Alexandria database"}, "ground_state": {"method": "r²SCAN", "program": "our DFT code", "energy_above_hull_meV_per_atom": 7, "magnetic_order": "none"}, "run_times": {"this_property": ["Our DFT code, r²SCAN single point with Bader charges (15 atoms, 448 k-points): 25 s on 16 vCPUs (AMD EPYC)."]}}